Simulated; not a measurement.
{"material": "amorphous Si₀.₆Mg₀.₄O₁.₆ on Si", "family": "amorphous insulators on silicon, germanium and other cubic channels", "design": {"channel": "Si", "host": "Si", "guest": "Mg", "share": 0.4, "nitrogen": 0}, "what": "one cell of amorphous Si₀.₆Mg₀.₄O₁.₆", "formula": "Mg18O72Si27", "method": "Quenched from the melt with the learned potential PET-MAD, which also gave the vibrations, and relaxed with its cell in r²SCAN (our DFT code). The gap with vibrations is from one snapshot, so its difference from the gap at rest is noisy. A gap is at Γ. It passes over one filled level for every 20 anions, and up to as many empty ones that are spread over fewer than ten atoms. The optical permittivity is from r²SCAN in VASP.", "check_against_measurements": {"summary": "This method failed its check, against internal photoemission from one group on 12 channels and photoemission from seven groups on silicon. Between channels, a change in the insulator's conduction edge over the channel's valence edge was 0.68 eV off (root mean square), where 0.5 was allowed and predicting no change gives 0.70. A change of insulator was 0.69 eV off for electrons, against 0.64, and 0.87 for holes, against 0.92. Without silica, both were about twice as far off as predicting no change. Against internal photoemission, the conduction edges of insulators other than silica lay 0.5 eV too low on silicon, on average, and 0.5 eV too high on germanium. Barriers for holes were 0.7 eV too high on average, and Al₂O₃'s and HfO₂'s on silicon 0.9 to 2.3 eV too high. Nine of the alloy channels weren't compared, SiGe among them. The channel's gap, which the barrier for electrons subtracts, is unchecked, as are the density, the permittivity and the bonds.", "properties": {}}, "caveats": ["By our own rule, a cell is partly crystallised if its cations' strongest Bragg peak is over half a perfect crystal's. Glassy ones have 0.15 to 0.4 of it, and some lie between.", "The hybrid's gaps of these glasses can miss those of real films by about 2 eV either way. Silica's is 9.9 eV against a measured 8.9 (Afanas'ev and Stesmans, 2000)."], "quench_ps": 13.8, "partly_crystallised": false, "density_g_cm3": 2.409, "optical_permittivity_zz": 2.277, "gap_ev": {"r2scan": 4.824, "hse06": 5.901, "dielectric_dependent_pbe0": 8.556, "dielectric_dependent_pbe0_with_vibrations": 8.356}, "cations": {"Mg": {"anions_around": 4.5, "median_bond_angstrom": 2.03}, "Si": {"anions_around": 4.0, "median_bond_angstrom": 1.625}}, "largest_force_left_ev_angstrom": 0.056, "structure_from_learned_potential": {"lattice_angstrom": [[11.734, 0.0, 0.0], [0.0, 11.734, 0.0], [0.0, 0.0, 11.734]], "sites_fractional": [["O", 0.6348, 0.4426, 0.6999], ["O", 0.6137, 0.4912, 0.2724], ["O", 0.3767, 0.8048, 0.7067], ["O", 0.3178, 0.7143, 0.1823], ["Mg", 0.3039, 0.0685, 0.6233], ["O", 0.5298, 0.4017, 0.5149], ["O", 0.1194, 0.1462, 0.9453], ["Mg", 0.4555, 0.1296, 0.0952], ["Si", 0.7252, 0.8926, 0.6882], ["Mg", 0.2094, 0.7039, 0.3021], ["O", 0.38, 0.7677, 0.978], ["Mg", 0.769, 0.562, 0.0372], ["Si", 0.9536, 0.0478, 0.4274], ["O", 0.6942, 0.2882, 0.2997], ["Mg", 0.7697, 0.1674, 0.7367], ["O", 0.0385, 0.2307, 0.1831], ["Mg", 0.1584, 0.2546, 0.0709], ["Si", 0.8492, 0.4598, 0.4336], ["Si", 0.1691, 0.3198, 0.6234], ["Mg", 0.5863, 0.542, 0.4508], ["O", 0.6214, 0.1659, 0.0286], ["O", 0.8638, 0.3249, 0.4709], ["O", 0.929, 0.332, 0.9428], ["O", 0.9745, 0.5121, 0.4677], ["Si", 0.4114, 0.0953, 0.3629], ["Si", 0.9275, 0.9468, 0.8294], ["O", 0.2857, 0.2531, 0.5955], ["O", 0.7793, 0.8163, 0.5814], ["O", 0.846, 0.4569, 0.2905], ["O", 0.4983, 0.2596, 0.692], ["O", 0.2646, 0.9629, 0.9457], ["Mg", 0.354, 0.2678, 0.768], ["O", 0.8949, 0.1253, 0.3276], ["Si", 0.2685, 0.5337, 0.5184], ["Si", 0.7746, 0.774, 0.2491], ["O", 0.1786, 0.6317, 0.4673], ["Si", 0.5852, 0.6226, 0.2339], ["Si", 0.3889, 0.9058, 0.9713], ["O", 0.213, 0.6644, 0.7417], ["O", 0.7593, 0.9741, 0.0618], ["O", 0.5382, 0.6738, 0.3487], ["O", 0.6721, 0.0422, 0.4375], ["O", 0.9178, 0.1225, 0.5401], ["O", 0.2381, 0.8633, 0.3426], ["O", 0.0353, 0.9118, 0.7564], ["Mg", 0.1537, 0.8249, 0.6972], ["Si", 0.2021, 0.9566, 0.4384], ["O", 0.0862, 0.0266, 0.4054], ["O", 0.5156, 0.6407, 0.1167], ["O", 0.4321, 0.6082, 0.8019], ["O", 0.2988, 0.0576, 0.4378], ["O", 0.3828, 0.1489, 0.2436], ["Si", 0.7182, 0.4024, 0.2374], ["Si", 0.2462, 0.0997, 0.9167], ["Si", 0.8669, 0.8015, 0.4793], ["O", 0.6784, 0.8669, 0.2802], ["Si", 0.409, 0.5014, 0.8878], ["O", 0.895, 0.9256, 0.43], ["O", 0.8129, 0.8748, 0.7917], ["O", 0.8197, 0.1749, 0.1243], ["O", 0.3226, 0.1815, 0.0018], ["Mg", 0.3953, 0.3168, 0.4748], ["Mg", 0.5775, 0.0979, 0.5791], ["O", 0.6312, 0.0702, 0.2205], ["Mg", 0.0016, 0.4968, 0.2016], ["O", 0.284, 0.1169, 0.7849], ["O", 0.9465, 0.8979, 0.9609], ["O", 0.4559, 0.001, 0.6438], ["O", 0.7283, 0.4126, 0.1018], ["O", 0.1912, 0.4607, 0.612], ["O", 0.9284, 0.5373, 0.0596], ["O", 0.8221, 0.7281, 0.3697], ["O", 0.7452, 0.5219, 0.487], ["O", 0.019, 0.5031, 0.8533], ["Si", 0.9398, 0.1421, 0.194], ["Si", 0.6221, 0.9835, 0.3271], ["Si", 0.4795, 0.8979, 0.7304], ["Si", 0.5873, 0.3364, 0.6214], ["O", 0.8975, 0.0843, 0.8255], ["O", 0.7166, 0.3019, 0.844], ["Mg", 0.7678, 0.2847, 0.0025], ["Si", 0.8886, 0.9249, 0.0796], ["O", 0.3532, 0.5508, 0.0062], ["Mg", 0.0124, 0.2099, 0.8374], ["O", 0.2032, 0.9239, 0.5714], ["Mg", 0.7378, 0.2, 0.4255], ["O", 0.4324, 0.9528, 0.0935], ["O", 0.0563, 0.6295, 0.296], ["O", 0.316, 0.4199, 0.8303], ["Mg", 0.3761, 0.8751, 0.2347], ["Si", 0.0409, 0.627, 0.4341], ["O", 0.4721, 0.9354, 0.8645], ["Mg", 0.8733, 0.4183, 0.8009], ["O", 0.6836, 0.2406, 0.5861], ["O", 0.107, 0.419, 0.0651], ["Si", 0.0019, 0.4492, 0.9804], ["O", 0.071, 0.2832, 0.5342], ["O", 0.8726, 0.813, 0.1614], ["O", 0.7134, 0.6662, 0.183], ["O", 0.5312, 0.4377, 0.9072], ["Si", 0.348, 0.67, 0.7121], ["O", 0.6003, 0.8341, 0.7086], ["O", 0.9878, 0.7346, 0.5052], ["O", 0.312, 0.4515, 0.4226], ["Si", 0.9399, 0.258, 0.5658], ["O", 0.481, 0.9679, 0.3409], ["Si", 0.3864, 0.6677, 0.0723], ["Mg", 0.1675, 0.4952, 0.7827], ["O", 0.478, 0.173, 0.4524], ["O", 0.9027, 0.2861, 0.6948], ["O", 0.7476, 0.5138, 0.8787], ["Si", 0.6503, 0.425, 0.8359], ["O", 0.3653, 0.6068, 0.5871], ["O", 0.7032, 0.0268, 0.6718], ["O", 0.129, 0.3097, 0.7526], ["O", 0.9669, 0.0132, 0.1513], ["Si", 0.7035, 0.0924, 0.1062]]}, "structure_after_r2scan": {"lattice_angstrom": [[11.75, 0.274, 0.303], [0.274, 11.647, -0.167], [0.303, -0.167, 11.839]], "sites_fractional": [["O", 0.6396, 0.4276, 0.7066], ["O", 0.6143, 0.5273, 0.2903], ["O", 0.3803, 0.8003, 0.7111], ["O", 0.319, 0.7097, 0.1717], ["Mg", 0.3059, 0.0644, 0.6205], ["O", 0.5243, 0.3976, 0.5328], ["O", 0.1127, 0.1448, 0.9444], ["Mg", 0.4436, 0.1302, 0.0961], ["Si", 0.7259, 0.8909, 0.6899], ["Mg", 0.2121, 0.7052, 0.2945], ["O", 0.398, 0.7641, 0.9728], ["Mg", 0.7545, 0.5634, 0.0356], ["Si", 0.9565, 0.0444, 0.4226], ["O", 0.683, 0.3215, 0.327], ["Mg", 0.7704, 0.164, 0.7378], ["O", 0.0348, 0.2331, 0.1845], ["Mg", 0.1522, 0.2555, 0.0674], ["Si", 0.8537, 0.4583, 0.433], ["Si", 0.1662, 0.32, 0.6249], ["Mg", 0.5944, 0.5197, 0.4605], ["O", 0.6109, 0.1674, 0.0565], ["O", 0.8695, 0.3237, 0.468], ["O", 0.9241, 0.3368, 0.9391], ["O", 0.9794, 0.5068, 0.4581], ["Si", 0.4134, 0.0997, 0.3622], ["Si", 0.9257, 0.9456, 0.8255], ["O", 0.2873, 0.2503, 0.6], ["O", 0.7789, 0.8207, 0.5743], ["O", 0.8463, 0.4623, 0.2911], ["O", 0.5013, 0.2465, 0.6967], ["O", 0.264, 0.9579, 0.9501], ["Mg", 0.3498, 0.2593, 0.7669], ["O", 0.8957, 0.1247, 0.3282], ["Si", 0.268, 0.532, 0.5169], ["Si", 0.7799, 0.7756, 0.2408], ["O", 0.1775, 0.6267, 0.4636], ["Si", 0.5778, 0.6441, 0.2212], ["Si", 0.3914, 0.9039, 0.975], ["O", 0.2151, 0.6664, 0.7448], ["O", 0.7599, 0.982, 0.0737], ["O", 0.5077, 0.7316, 0.3021], ["O", 0.6731, 0.0305, 0.4545], ["O", 0.9231, 0.1196, 0.5389], ["O", 0.2534, 0.8569, 0.3461], ["O", 0.0384, 0.9123, 0.7519], ["Mg", 0.167, 0.8297, 0.6972], ["Si", 0.2097, 0.9561, 0.4376], ["O", 0.0906, 0.0196, 0.4009], ["O", 0.5222, 0.6204, 0.0999], ["O", 0.4329, 0.5939, 0.7891], ["O", 0.2999, 0.0597, 0.4356], ["O", 0.3874, 0.1634, 0.2507], ["Si", 0.7151, 0.4219, 0.2492], ["Si", 0.2419, 0.0937, 0.9173], ["Si", 0.8654, 0.802, 0.4679], ["O", 0.6871, 0.8756, 0.2751], ["Si", 0.4035, 0.4943, 0.879], ["O", 0.8983, 0.9237, 0.4186], ["O", 0.8173, 0.8716, 0.7855], ["O", 0.8192, 0.1851, 0.1308], ["O", 0.3121, 0.1769, 0.0025], ["Mg", 0.3989, 0.3141, 0.4796], ["Mg", 0.5765, 0.0948, 0.5898], ["O", 0.6615, 0.0932, 0.2565], ["Mg", 0.998, 0.5034, 0.1941], ["O", 0.2814, 0.1098, 0.7855], ["O", 0.9421, 0.8981, 0.9542], ["O", 0.4571, 0.9925, 0.6437], ["O", 0.7183, 0.4196, 0.1144], ["O", 0.1897, 0.4612, 0.6117], ["O", 0.9142, 0.5408, 0.0612], ["O", 0.8221, 0.7275, 0.3594], ["O", 0.7494, 0.5261, 0.4943], ["O", 0.0127, 0.51, 0.8548], ["Si", 0.9393, 0.1447, 0.194], ["Si", 0.629, 0.9879, 0.3381], ["Si", 0.4805, 0.8939, 0.7326], ["Si", 0.5876, 0.3267, 0.6284], ["O", 0.894, 0.0847, 0.8253], ["O", 0.7092, 0.2856, 0.8567], ["Mg", 0.7688, 0.2904, 0.0086], ["Si", 0.8901, 0.9268, 0.0779], ["O", 0.3466, 0.552, 0.9963], ["Mg", 0.0097, 0.2065, 0.8367], ["O", 0.2092, 0.9274, 0.57], ["Mg", 0.7272, 0.1947, 0.4162], ["O", 0.4306, 0.9512, 0.0959], ["O", 0.0645, 0.6253, 0.2903], ["O", 0.3103, 0.4162, 0.8254], ["Mg", 0.4036, 0.8541, 0.2439], ["Si", 0.0441, 0.6209, 0.4267], ["O", 0.4705, 0.9385, 0.8648], ["Mg", 0.8784, 0.425, 0.797], ["O", 0.6872, 0.2331, 0.5818], ["O", 0.0975, 0.42, 0.0576], ["Si", 0.9932, 0.4527, 0.9779], ["O", 0.0734, 0.2808, 0.537], ["O", 0.8806, 0.812, 0.1542], ["O", 0.71, 0.6776, 0.1725], ["O", 0.5223, 0.427, 0.9056], ["Si", 0.35, 0.6658, 0.7096], ["O", 0.6051, 0.8282, 0.7124], ["O", 0.9834, 0.7312, 0.4952], ["O", 0.321, 0.4466, 0.422], ["Si", 0.9401, 0.2568, 0.5631], ["O", 0.4897, 0.9754, 0.3338], ["Si", 0.3924, 0.6621, 0.0625], ["Mg", 0.1642, 0.5018, 0.7842], ["O", 0.4803, 0.1679, 0.4556], ["O", 0.8968, 0.2874, 0.6922], ["O", 0.7387, 0.5022, 0.8826], ["Si", 0.6476, 0.4111, 0.8408], ["O", 0.3622, 0.6073, 0.5804], ["O", 0.6973, 0.0262, 0.6845], ["O", 0.1199, 0.3128, 0.7529], ["O", 0.9685, 0.0146, 0.1444], ["Si", 0.7041, 0.1033, 0.1255]]}, "run_times": ["r²SCAN and HSE06 on the channel's crystal in our DFT code (8 atoms): 26 s on 16 vCPUs (Intel Xeon).", "melt, quench and vibrations of the glass with PET-MAD, 6 runs (117 atoms): 1,470 to 2,475 s each on 4 vCPUs (AMD EPYC, Intel Xeon).", "r²SCAN relaxation of the glass in our DFT code, 6 runs (117 atoms): 83 to 596 s each on 16 vCPUs (AMD EPYC, Intel Xeon).", "levels of the glass in our DFT code, once with HSE06 and twice with dielectric-dependent PBE0, 6 runs (117 atoms): 192 to 571 s each on 16 vCPUs (AMD EPYC, Intel Xeon).", "melt and quench of the insulator on the channel with PET-MAD, 10 runs (234 atoms): 640 to 1,475 s each on 16 vCPUs (AMD EPYC, Intel Xeon).", "r²SCAN relaxation of the stack in our DFT code, 10 runs (234 atoms): 103 to 280 s each on 16 vCPUs (AMD EPYC, Intel Xeon)."]}